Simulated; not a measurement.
{"formula": "Sc4MgRu3", "space_group": "P4/mmm", "property": "Mössbauer parameters", "of": {"nucleus": "99Ru"}, "method": {"name": "r²SCAN", "program": "dft", "known_error": "In our tests its isomer shifts missed 11 measured ones by 0.06 mm/s on average, of a range of 1.9."}, "notes": ["The parameters are for atoms at rest. Velocities are for the γ ray of 89.4 keV. The coupling is eQVzz, for the excited level's tabulated quadrupole moment Q of +231 mb (Stone, IAEA, INDC(NDS)-0833, 2021). A site's number counts its element's sites in the structure's order.", "The isomer shift is against Ru metal, from the density at the nucleus by a straight line that is fitted to the measured shifts of 11 sites. Four of those are complex ions, which we calculated in salts of our own choice. We haven't compared this nucleus's calculated couplings with measured ones."], "caution": "The crystal's structure or ground state is in some doubt; see the notes after the results.", "values": {"sites": {"Ru1": {"isomer_shift_mm_per_s": 0.01, "quadrupole_coupling_mm_per_s": 0.4, "Vzz_1e21_V_per_m2": 5.15, "asymmetry": 0, "Vzz_axis": "along c"}, "Ru2": {"isomer_shift_mm_per_s": -0.09, "quadrupole_coupling_mm_per_s": -0.41, "Vzz_1e21_V_per_m2": -5.31, "asymmetry": 0, "Vzz_axis": "along c"}, "Ru3": {"isomer_shift_mm_per_s": -0.14, "quadrupole_coupling_mm_per_s": -0.04, "Vzz_1e21_V_per_m2": -0.52, "asymmetry": 0, "Vzz_axis": "along c"}}, "mean_isomer_shift_mm_per_s": -0.07}, "structure": {"cell": {"a": 4.581, "c": 6.672}, "sites": [["Sc", "4i", 0, 0.5, 0.2701], ["Mg", "1a", 0, 0, 0], ["Ru", "1b", 0, 0, 0.5], ["Ru", "1c", 0.5, 0.5, 0], ["Ru", "1d", 0.5, 0.5, 0.5]], "relaxed_in": "r²SCAN", "starting_structure": "a calculated one from the Alexandria database"}, "ground_state": {"method": "r²SCAN", "program": "dft", "energy_above_hull_meV_per_atom": 37, "magnetic_order": "none"}, "notes_on_the_results": {"notes": ["By Löwdin's projections, Ru1's d orbitals hold 7.63 electrons, and dxy + dx²−y² − (dxz + dyz)/2 − dz² is −0.04, with z along the axis of Vzz; Ru2's d orbitals hold 7.73 electrons, and dxy + dx²−y² − (dxz + dyz)/2 − dz² is +0.07, with z along the axis of Vzz; Ru3's d orbitals hold 7.58 electrons, and dxy + dx²−y² − (dxz + dyz)/2 − dz² is −0.04, with z along the axis of Vzz. These counts move charge from anions to cations, so they compare only between sites with like neighbours, and to about 0.03 electron. A positive imbalance makes Vzz more positive, but uneven p orbitals, which aren't counted, often outweigh it.", "The remaining notes are on the crystal's structure and ground state.", "The crystal lies 37 meV per atom above another structure of this formula, one built by analogy with a form of Sc₄MgCd₃, in space group P4/mmm too but with its atoms arranged differently."]}, "run_times": {"this_property": ["r²SCAN single point with electric field gradients (8 atoms, 2,916 k-points): 17 s on 16 vCPUs (Intel Xeon).", "r²SCAN single point with electric field gradients (8 atoms, 1,372 k-points): 29 s on 4 vCPUs (Intel Xeon).", "r²SCAN single point (8 atoms, 640 k-points): 19 s on 4 vCPUs (AMD EPYC).", "Together these used 7.7 vCPU-minutes."]}}